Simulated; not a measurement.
{"formula": "Mg2SiO4", "space_group": "P-3m1", "property": "point defect", "of": {"defect": "F on O's site", "site": ["O", "6i", 0.1884, 0.8116, 0.2232]}, "method": {"name": "HSE06 supercell at one k-point, with the atoms held where r²SCAN left them after a search in PBEsol, and corrected for its size", "program": "VASP 6.6.1, with our DFT code for the band gap and the permittivities, and pydefect 0.10.1 for the correction", "known_error": "Twenty donors' levels were 0.13 eV from measured ones on average, but the eight deeper than 0.1 eV were 0.3 off and the worst 1.2."}, "notes": ["Charges from +1 to −1 were calculated, in a supercell of 84 atoms whose images lie 9.6 Å apart. There, at one mean-value k-point, away from Γ, VASP relaxed twelve defect structures with PBEsol, and then, with r²SCAN, the best at each charge that the defect held. A relaxation stops, often at its first step in the second functional, once it is predicted to gain under 4 meV more in the first or 8 meV in the second, and that gain is counted. One that runs out of steps may have up to 50 meV left. The size correction (after Kumagai and Oba) uses a static permittivity of 6.7 to 7.9 by axis. Of two sites it is on the one that is lowest at a charge of +1, by 0.76 eV in PBEsol. Its other charges were started only there, and on another site its levels may differ.", "Only the nearest neighbours are listed, so longer bonds may be left out.", "The remaining notes are on the crystal's structure and ground state.", "A real form can lie above another if it is made at high pressure or temperature. DFT can also misrank two forms, as r²SCAN puts rutile above anatase, and hcp Co above bcc.", "The gap in r²SCAN is typically 20 to 30% too narrow, by our tests."], "caution": "Some of these results are doubtful; see the notes after them.", "structure": {"cell": {"a": 5.939, "c": 4.777}, "sites": [["Mg", "1a", 0, 0, 0], ["Mg", "3f", 0.5, 0, 0.5], ["Si", "2d", "1/3", "2/3", 0.073], ["O", "2d", "1/3", "2/3", 0.735], ["O", "6i", 0.1884, 0.8116, 0.2232]], "relaxed_in": "r²SCAN", "starting_structure": "a calculated one from the Materials Project"}, "values": {"host_band_gap_eV": 6.67, "stable_charges": [1, -1], "transition_levels": [{"charges": "+1/-1", "above_valence_band_eV": 5.19, "below_conduction_band_eV": 1.48}]}, "ground_state": {"method": "r²SCAN", "program": "our DFT code", "energy_above_hull_meV_per_atom": 66, "magnetic_order": "none"}, "notes_on_the_results": {"notes": ["VASP then ran HSE06 on three of the defect's structures and on the perfect cell, with the atoms held. Those are the states that were stable in r²SCAN or might become so, and the hybrid hasn't tested any other charge. The valence-band top is the perfect cell's highest level, moved by r²SCAN's step from its k-point to the true top, and the gap of 6.7 eV is HSE06's by our DFT code.", "As the Fermi level rises through the gap, the defect's charge goes from +1 to −1. (+1/−1) lies 5.19 eV above the valence-band top and 1.48 eV below the conduction-band bottom. It takes more than one electron at once (negative U), and there the charge 0 lies 0.22 eV higher.", "Counting from the valence-band top, the study from r²SCAN's energies, in the same gap, has (+1/−1) at 5.19 eV.", "At a charge of +1, it has 1 Si at 1.75 Å and 2 Mg at 2.22 Å, where O had 1 Si at 1.65 Å and 3 Mg at 2.09 to 2.21 Å (of which 1 Mg is now 2.49 Å away). At a charge of −1, it has 3 Mg at 2.01 to 2.17 Å, where O had 1 Si at 1.65 Å and 3 Mg at 2.09 to 2.21 Å (of which 1 Si is now 3.11 Å away), and lies 0.6 Å off the site, and one Si atom has moved 0.9 Å away from the defect's site.", "HSE06 often makes so wide a gap too narrow, by a few tenths of an eV or, in the widest, by over 2 eV, so levels may lie further from one edge or both than is given, and one just inside the true gap may be missed.", "The remaining notes are on the crystal's structure and ground state.", "The crystal lies 66 meV per atom above another structure of this formula, a measured one (COD 9014297) in space group Pnma."]}, "run_times": {"this_property": ["Our DFT code, r²SCAN single point (14 atoms, 80 k-points): 6 s on 4 vCPUs (AMD EPYC).", "Our DFT code, HSE06 single point (14 atoms, 48 k-points): 13 s on 16 vCPUs (AMD EPYC).", "Our DFT code, r²SCAN single point with band energies (14 atoms, 150 k-points, bands at 4 k-points): 9 s on 4 vCPUs (AMD EPYC).", "Our DFT code, r²SCAN DFPT Γ-point phonons, permittivity and Born charges with their ground state (14 atoms, 80 k-points, further k-points of its own for the field's response): 19 s on 16 vCPUs (AMD EPYC).", "pydefect, finite-size charge corrections, 13 runs: 2 to 4 s each on 4 vCPUs, summing to 40 s.", "Its runs, timed or not, include those on the perfect crystal, and the semilocal search for the defect's structures."]}}